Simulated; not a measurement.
{"formula": "MgPdPt2O6", "space_group": "Cmmm", "property": "Bader charges", "method": {"name": "r²SCAN, with Bader's analysis of the density", "program": "our DFT code", "known_error": "In our tests on over 100 crystals, our DFT code's and VASP's mean charges of an element differed by 0.01 e in the median, and by about 0.3 e at most, in perchlorates, where our DFT code's match a calculation with all the electrons."}, "notes": ["Sites are numbered by element in the order of the structure's list, and are given only where an element's atoms differ by 0.05 e or more.", "A Bader charge is not an oxidation state: in a salt it's usually smaller, and in an alloy it also counts how the atoms share the space.", "Our own script averages the atoms' charges, and gives any maximum of the density on a bond between two like atoms of a non-metal or metalloid to those atoms.", "The values leave out spin–orbit coupling."], "caution": "The crystal's structure or ground state is in some doubt; see the notes after the results.", "values": {"mean_charges_e": {"Mg": 1.77, "Pd": 0.95, "Pt": 1.6, "O": -0.99}, "charges_of_unlike_sites_e": {"O1": -1.1, "O2": -0.93}, "mean_basin_volumes_Å3": {"Mg": 5.1, "Pd": 15.3, "Pt": 13.1, "O": 10.8}}, "structure": {"cell": {"a": 7.079, "b": 9.92, "c": 3.17}, "sites": [["Mg", "2a", 0, 0, 0], ["Pd", "2b", 0.5, 0, 0], ["Pt", "4f", 0.25, 0.25, 0.5], ["O", "4j", 0, 0.1482, 0.5], ["O", "8p", 0.2125, 0.3723, 0]], "relaxed_in": "r²SCAN", "starting_structure": "a calculated one from the Open Quantum Materials Database"}, "ground_state": {"method": "r²SCAN", "program": "our DFT code", "energy_above_hull_meV_per_atom": 0, "magnetic_order": "none"}, "notes_on_the_results": {"notes": ["The remaining notes are on the crystal's structure and ground state.", "In our tests on compounds of Rh, Ir, Pd, Pt or Au with oxygen or a halogen, so narrow a gap in r²SCAN was typically 45 to 65% narrower than HSE06's, which may itself be too wide."]}, "run_times": {"this_property": ["Our DFT code, r²SCAN single point with Bader charges (10 atoms, 360 k-points): 15 s on 4 vCPUs (AMD EPYC)."]}}